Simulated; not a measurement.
{"material": "amorphous SiO₂/largely crystalline HfO₂ with an oxide layer of 50% Mo and 50% Y", "family": "dipole layers between amorphous silica and largely crystalline hafnia", "design": {"dopant": "Y", "codopant": "Mo", "share": 50}, "added_cations_1e14_per_cm2": {"Mo": 3.63, "Y": 3.63}, "method": "Learned potentials made this structure. NEP89 quenched the two films, and PET-MAD relaxed them, and then, with every mass set to 25 u, melted the middle of the stack at 5000 K, held it at 3200 K for 4.5 ps, cooled it to 1400 K in 9 ps and then to 100 K, and relaxed it. r²SCAN at 500 eV (PAW, Γ point, dipole correction) then relaxed it for up to 12 steps, towards 0.12 eV/Å. Atoms tagged 0 stayed where the potentials put them, and those tagged 2 moved as one body. The undoped stacks' and crystalline oxides' values were calculated beforehand in the DFT code, with the same PAW files. A threshold shift is the vacuum step of a blank, which is the same stack with a layer of HfO₂, less this stack's.", "check_against_measurements": "This method missed its check: for six elements, differences between mean shifts were 0.32 V off, where 0.25 was allowed and predicting no change gives 0.44. That supports a large change's direction, and not its size. The other quantities are unchecked. No measured shift was compared for Mo. Measured with Y alone, in other stacks: −0.14 V for 0.1 nm of its oxide, and −0.22 V for 0.7 nm (Zheng et al., IEEE Transactions on Electron Devices, 2022).", "limits": "There is no silicon channel, gate metal or fixed charge, and the layer was put at the interface by hand. The potentials have no explicit long-range electrostatics. PET-MAD's energies favour large dipoles more than r²SCAN's do, so it probably exaggerates differences between layers. The slab's free faces can set its gap. The melt's height is fixed by an assumed volume for each oxide, which the added thickness mostly repeats.", "note": "This is one small glass. Its step scatters from glass to glass by 0.6 to 1.2 V, depending on the layer, so only the mean of many is a prediction. A state's shares are as the DFT code divides it among the atoms, and another division would give other shares.", "zero_of_the_shifts": "The blank only adds HfO₂ to HfO₂, which should shift nothing, yet its vacuum step lies 0.26 ± 0.05 V from that of the stack with no layer, for an unknown cause. So the zero of these shifts is unsure by about that much, and those from the blank were mostly more negative than the measured ones. This layer's mean shift is negative from the blank and positive from the stack with no layer, so the calculation doesn't show which way it moves a threshold.", "threshold_shift_of_all_cells_V": {"mean": -0.226, "standard_error": 0.074, "cells": 128, "mean_from_the_stack_with_no_layer": 0.039}, "r2SCAN": {"vacuum_step_hafnia_less_silica_eV": -1.06, "slab_gap_eV": 1.402, "highest_filled_state_shares": {"O": 0.96, "Si": 0.0, "Hf": 0.04, "Mo": 0.0, "Y": 0.0}, "lowest_empty_state_shares": {"O": 0.37, "Si": 0.0, "Hf": 0.02, "Mo": 0.59, "Y": 0.01}, "threshold_shift_V": -1.326, "largest_force_left_eV_per_angstrom": 1.708, "dopants": {"Mo": {"effective_coordination_number": 4.11, "oxygen_bond_angstrom": 1.803, "share_of_its_oxygens_on_Si": 0.22, "share_of_its_oxygens_on_Hf": 0.5}, "Y": {"effective_coordination_number": 5.12, "oxygen_bond_angstrom": 2.246, "share_of_its_oxygens_on_Si": 0.24, "share_of_its_oxygens_on_Hf": 0.71}}, "Si_O_Si_bridges": 43, "oxygens_on_one_Si": 10, "O_O_bonds": 0}, "structure_from_the_learned_potentials": {"cell_angstrom": [10.5, 10.5, 30.0], "elements": "O Si Si Si O O O Si O O O Si Si O Si O Si Si Si O Si O O Si O O O Si Si O O O O O Si O O Si O O Si O O O O Si O O Si O O O O Si O Si O O O Si Si O O Si O O O O O O O O Hf O O Hf O O O O Hf O O Hf Hf O Hf O O O Hf O Hf O O O O O Hf O Hf O O O Hf O O Hf O O Hf Hf O O Hf O O O O Hf Hf O O O O Hf O Hf O O Hf O O O Hf O O O Hf O Hf O O Hf Mo Y O O Y O O Mo O O O O Mo O Y O O Mo O O O O Y O O O", "tags": "11100011111001000110111001011001110001011000001100101011000001110010000121212211121221122211111221212111221211112122221122111122221211222222112111111111111111111111111111", "positions_angstrom": [[4.538, 2.074, 10.871], [4.425, 3.662, 11.141], [6.362, 7.437, 9.141], [1.159, 3.825, 5.941], [6.919, 7.622, 5.956], [6.469, 1.469, 6.178], [10.265, 4.291, 9.938], [0.407, 4.604, 11.396], [9.768, 4.517, 12.521], [7.631, 2.931, 13.099], [4.121, 10.056, 11.334], [8.874, 3.632, 6.266], [10.361, 4.846, 8.442], [5.605, 1.139, 12.983], [3.841, 4.795, 5.745], [1.033, 4.197, 7.528], [7.846, 0.888, 6.855], [8.227, 0.513, 9.974], [3.93, 9.134, 10.002], [4.77, 3.497, 5.346], [6.323, 5.806, 11.772], [7.874, 9.602, 10.624], [2.888, 7.911, 10.261], [8.081, 8.376, 6.84], [1.217, 0.791, 8.178], [7.551, 5.628, 12.814], [1.856, 8.238, 7.358], [7.187, 1.491, 12.558], [0.536, 10.448, 9.416], [8.982, 2.022, 6.56], [10.392, 9.069, 8.81], [5.86, 4.359, 11.31], [6.014, 8.693, 13.926], [5.132, 6.701, 12.492], [2.26, 1.358, 7.075], [3.602, 4.779, 7.344], [3.718, 9.927, 8.568], [8.442, 4.311, 13.401], [2.317, 4.683, 5.152], [9.819, 0.846, 9.997], [4.263, 0.98, 12.03], [7.567, 8.204, 8.4], [1.594, 2.268, 5.926], [10.159, 4.002, 5.315], [4.715, 6.122, 5.423], [6.066, 3.047, 6.229], [3.802, 7.405, 15.01], [7.467, 1.563, 10.975], [0.318, 7.854, 7.834], [0.245, 6.421, 8.607], [1.341, 3.306, 11.709], [8.157, 9.908, 6.299], [2.946, 1.433, 12.876], [4.162, 3.597, 8.286], [2.12, 8.328, 12.932], [5.034, 7.36, 13.992], [7.372, 3.883, 5.704], [3.384, 2.216, 7.887], [7.768, 0.681, 8.441], [3.17, 9.232, 7.192], [5.41, 7.195, 6.433], [3.836, 4.192, 9.747], [6.927, 6.622, 10.48], [2.351, 2.967, 12.922], [5.585, 6.609, 7.948], [2.811, 0.039, 6.298], [5.38, 8.471, 9.841], [9.612, 7.793, 6.713], [8.996, 4.578, 7.589], [4.389, 8.449, 6.501], [5.712, 3.369, 7.801], [6.43, 0.073, 17.942], [4.304, 0.007, 24.419], [0.897, 9.819, 16.216], [5.776, 0.008, 23.034], [3.199, 0.135, 20.642], [3.011, 8.765, 24.791], [8.296, 7.007, 22.84], [6.981, 5.113, 21.239], [2.305, 8.81, 21.054], [0.876, 5.178, 19.315], [8.299, 3.508, 22.841], [0.089, 2.475, 17.129], [4.304, 3.508, 24.422], [6.888, 5.261, 23.326], [4.883, 7.559, 20.147], [3.514, 6.685, 16.982], [5.771, 7.009, 23.032], [0.205, 1.758, 24.842], [0.204, 8.759, 24.844], [5.684, 8.829, 18.585], [4.386, 1.989, 20.333], [6.182, 1.429, 19.42], [10.156, 6.617, 19.991], [4.312, 5.047, 20.389], [3.05, 0.009, 22.833], [5.452, 8.757, 24.847], [3.145, 2.093, 16.617], [9.556, 3.508, 24.422], [9.364, 8.042, 17.188], [1.637, 5.262, 23.32], [7.204, 7.584, 19.162], [4.831, 3.754, 15.321], [6.652, 8.574, 16.458], [1.641, 1.76, 23.319], [0.52, 7.011, 23.029], [2.046, 3.476, 19.001], [6.891, 1.758, 23.327], [7.053, 1.933, 21.18], [1.867, 1.724, 21.159], [1.674, 3.396, 16.303], [8.192, 3.564, 20.634], [5.776, 3.509, 23.035], [10.134, 3.638, 20.206], [1.64, 8.76, 23.318], [0.525, 0.01, 23.028], [0.202, 5.26, 24.845], [5.449, 5.259, 24.848], [8.596, 7.736, 14.511], [3.151, 3.465, 20.731], [9.554, 7.009, 24.422], [8.302, 0.002, 22.841], [1.886, 5.262, 21.175], [2.288, 0.354, 18.875], [2.357, 6.615, 18.819], [8.872, 6.582, 18.596], [3.048, 3.51, 22.838], [9.558, 0.006, 24.421], [8.262, 5.261, 24.795], [8.265, 1.76, 24.796], [6.646, 10.381, 15.169], [3.008, 5.264, 24.791], [7.891, 5.936, 16.738], [8.729, 4.319, 14.959], [6.889, 8.759, 23.325], [3.044, 7.018, 22.836], [0.523, 3.511, 23.029], [3.012, 1.761, 24.79], [4.301, 7.01, 24.42], [5.452, 1.758, 24.848], [3.078, 6.986, 20.701], [5.195, 6.152, 17.745], [8.262, 8.758, 24.798], [5.971, 5.865, 19.644], [5.096, 2.377, 16.251], [8.614, 3.607, 17.037], [1.161, 6.062, 11.428], [6.811, 1.916, 15.711], [2.906, 10.394, 16.839], [8.584, 10.482, 15.99], [10.12, 8.233, 11.836], [7.384, 7.142, 15.612], [5.481, 2.832, 17.944], [3.626, 3.932, 12.523], [4.771, 0.463, 15.657], [9.852, 10.435, 18.599], [1.363, 8.006, 11.477], [5.116, 10.135, 20.046], [8.057, 8.586, 12.353], [8.012, 2.336, 18.911], [1.415, 9.879, 10.657], [9.813, 9.749, 17.003], [6.027, 6.265, 14.836], [10.147, 5.136, 17.733], [3.93, 8.658, 17.59], [1.679, 3.214, 14.355], [0.51, 1.806, 19.277], [7.729, 4.879, 18.942], [7.814, 0.198, 13.392], [2.326, 5.189, 16.545]]}, "structure_after_r2SCAN": {"cell_angstrom": [10.5, 10.5, 30.0], "elements": "O Si Si Si O O O Si O O O Si Si O Si O Si Si Si O Si O O Si O O O Si Si O O O O O Si O O Si O O Si O O O O Si O O Si O O O O Si O Si O O O Si Si O O Si O O O O O O O O Hf O O Hf O O O O Hf O O Hf Hf O Hf O O O Hf O Hf O O O O O Hf O Hf O O O Hf O O Hf O O Hf Hf O O Hf O O O O Hf Hf O O O O Hf O Hf O O Hf O O O Hf O O O Hf O Hf O O Hf Mo Y O O Y O O Mo O O O O Mo O Y O O Mo O O O O Y O O O", "tags": "11100011111001000110111001011001110001011000001100101011000001110010000121212211121221122211111221212111221211112122221122111122221211222222112111111111111111111111111111", "positions_angstrom": [[4.766, 2.148, 10.856], [4.555, 3.726, 11.107], [6.343, 7.481, 9.127], [1.159, 3.825, 5.941], [6.919, 7.622, 5.956], [6.469, 1.469, 6.178], [10.361, 4.252, 9.949], [0.513, 4.482, 11.421], [9.88, 4.404, 12.568], [7.742, 2.93, 13.16], [4.197, 10.106, 11.313], [8.874, 3.632, 6.266], [10.361, 4.846, 8.442], [5.896, 1.022, 12.843], [3.841, 4.795, 5.745], [1.033, 4.197, 7.528], [7.846, 0.888, 6.855], [8.302, 0.566, 9.959], [3.909, 9.178, 10.016], [4.77, 3.497, 5.346], [6.412, 5.963, 11.777], [7.792, 9.706, 10.612], [3.029, 7.813, 10.322], [8.081, 8.376, 6.84], [1.217, 0.791, 8.178], [7.69, 5.662, 12.715], [1.856, 8.238, 7.358], [7.45, 1.458, 12.561], [0.622, 10.397, 9.412], [8.982, 2.022, 6.56], [10.392, 9.069, 8.81], [5.912, 4.558, 11.249], [6.874, 8.73, 14.011], [5.47, 6.934, 12.713], [2.26, 1.358, 7.075], [3.602, 4.779, 7.344], [3.718, 9.927, 8.568], [8.466, 4.341, 13.322], [2.317, 4.683, 5.152], [9.912, 0.77, 10.042], [4.515, 1.011, 11.988], [7.567, 8.204, 8.4], [1.594, 2.268, 5.926], [10.159, 4.002, 5.315], [4.715, 6.122, 5.423], [6.066, 3.047, 6.229], [4.539, 7.974, 15.236], [7.708, 1.684, 10.984], [0.318, 7.854, 7.834], [0.245, 6.421, 8.607], [1.465, 3.225, 11.826], [8.157, 9.908, 6.299], [3.246, 1.492, 12.893], [4.162, 3.597, 8.286], [2.067, 8.259, 12.954], [5.724, 7.603, 14.202], [7.372, 3.883, 5.704], [3.384, 2.216, 7.887], [7.768, 0.681, 8.441], [3.17, 9.232, 7.192], [5.41, 7.195, 6.433], [3.848, 4.19, 9.746], [6.994, 6.755, 10.477], [2.595, 2.99, 12.968], [5.585, 6.609, 7.948], [2.811, 0.039, 6.298], [5.361, 8.506, 9.803], [9.612, 7.793, 6.713], [8.996, 4.578, 7.589], [4.389, 8.449, 6.501], [5.712, 3.369, 7.801], [7.977, -0.147, 17.65], [6.06, -0.257, 24.238], [2.294, 10.265, 16.036], [7.533, -0.256, 22.854], [4.866, -0.129, 20.467], [4.768, 8.5, 24.611], [10.053, 6.742, 22.659], [8.68, 4.836, 21.068], [4.011, 8.536, 20.885], [2.474, 4.935, 19.213], [10.056, 3.243, 22.66], [1.408, 2.375, 17.137], [6.061, 3.243, 24.241], [8.645, 4.996, 23.145], [6.624, 7.339, 20.064], [5.145, 6.462, 16.876], [7.528, 6.744, 22.851], [1.962, 1.493, 24.662], [1.961, 8.494, 24.664], [7.333, 8.548, 18.409], [6.073, 1.705, 20.361], [7.733, 1.206, 19.253], [11.848, 6.429, 19.839], [6.054, 4.795, 20.179], [4.807, -0.256, 22.653], [7.208, 8.492, 24.666], [4.353, 1.872, 16.339], [11.312, 3.243, 24.242], [11.397, 8.078, 17.122], [3.394, 4.998, 23.139], [8.957, 7.455, 19.056], [6.116, 3.669, 15.352], [8.118, 8.207, 16.327], [3.398, 1.495, 23.138], [2.277, 6.746, 22.848], [3.691, 3.257, 18.804], [8.648, 1.493, 23.146], [8.805, 1.626, 20.942], [3.56, 1.482, 20.977], [2.971, 3.32, 16.278], [9.828, 3.329, 20.428], [7.532, 3.244, 22.854], [11.762, 3.369, 20.008], [3.397, 8.496, 23.137], [2.282, -0.255, 22.848], [1.959, 4.995, 24.664], [7.206, 4.995, 24.667], [9.301, 7.34, 14.118], [4.852, 3.246, 20.536], [11.31, 6.744, 24.241], [10.059, -0.263, 22.661], [3.601, 4.993, 21.006], [3.908, 0.073, 18.709], [4.053, 6.301, 18.684], [10.646, 6.593, 18.361], [4.805, 3.246, 22.657], [11.315, -0.259, 24.24], [10.019, 4.996, 24.615], [10.022, 1.496, 24.616], [7.987, 10.221, 15.396], [4.765, 5.0, 24.61], [9.727, 6.046, 16.554], [8.614, 4.699, 14.905], [8.646, 8.494, 23.144], [4.801, 6.753, 22.655], [2.28, 3.246, 22.849], [4.769, 1.496, 24.61], [6.058, 6.746, 24.239], [7.209, 1.493, 24.667], [4.806, 6.726, 20.533], [6.961, 6.048, 17.636], [10.019, 8.493, 24.617], [7.728, 5.702, 19.512], [6.333, 2.25, 16.231], [10.026, 3.582, 16.949], [1.276, 5.932, 11.485], [8.099, 1.822, 15.789], [4.4, 9.981, 16.61], [10.009, 10.237, 15.664], [10.261, 8.226, 11.502], [8.444, 6.601, 15.42], [6.634, 2.58, 17.969], [3.779, 4.015, 12.488], [6.116, 0.353, 15.641], [11.154, 10.508, 18.438], [1.494, 7.843, 11.438], [6.768, 9.903, 19.826], [8.289, 8.634, 12.221], [9.294, 2.379, 18.601], [1.664, 9.799, 10.501], [11.294, 9.834, 16.827], [6.448, 6.398, 15.138], [11.872, 4.99, 17.517], [5.505, 8.4, 17.641], [2.16, 3.314, 14.477], [2.225, 1.537, 19.112], [9.505, 4.842, 18.755], [8.315, 0.289, 13.355], [3.977, 5.004, 16.336]]}, "run_times": ["melt and quench of 2 cells with the learned potential PET-MAD, 64 runs (170 atoms): 2,051 to 5,493 s each on 4 vCPUs (AMD EPYC, Intel Xeon).", "r²SCAN relaxation, 128 runs (170 atoms): 131 to 1,350 s each on 16 vCPUs (AMD EPYC, Intel Xeon).", "HSE06 single point, 4 runs (170 atoms): 487 to 845 s each on 16 vCPUs (AMD EPYC, Intel Xeon)."]}